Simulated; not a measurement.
{"formula": "SrZn(CO3)2", "space_group": "R-3", "property": "surface energy and band edges", "of": {"face": "(1 0 -1 4)", "termination": "O, with O at 0.36 Å and C at 0.82 Å beneath it as cut"}, "method": {"name": "r²SCAN on a slab, with HSE06 for the band edges that are marked so", "program": "dft", "known_error": "In our tests on ten faces, ionisation energies were on average 0.4 eV off in HSE06 and 0.8 in r²SCAN, and up to 1.1 and 1.7 too low (MgO), and seven faces' affinities 0.3 and 0.4 eV off on average, and up to 0.9 and 1.2; the surface energy is untested."}, "notes": ["The band edges are the crystal's own, and leave out the face's states in the gap.", "The cut breaks 5.1 Sr–O (2.53 Å) and 5.1 Zn–O (2.09 Å) bonds per nm², for the two new faces together.", "The slab is bare and stoichiometric. A learned potential (PET-OMat) chose its cut and starting positions, from which r²SCAN relaxed it, with its middle held. A reconstruction may have been missed.", "The remaining notes are on the crystal's structure and ground state.", "The gap in r²SCAN is typically 20 to 30% too narrow, by our tests."], "values": {"surface_energy_J_per_m2": 0.43, "ionisation_energy_eV": 6.41, "electron_affinity_eV": 1.68, "ionisation_energy_hse06_eV": 7.36, "electron_affinity_hse06_eV": 1.27, "gap_at_face_eV": 4.52, "filled_surface_states_above_valence_top_eV": 0.21, "tensile_surface_stress_averaged_over_directions_N_per_m": 1.5, "outer_atoms_move_out_from_slab_middle_A": {"O": -0.32}}, "structure": {"cell": {"a": 4.907, "c": 16.633}, "sites": [["Sr", "3a", 0, 0, 0], ["Zn", "3b", 0, 0, 0.5], ["C", "6c", 0, 0, 0.239], ["O", "18f", 0.0503, 0.2836, 0.241]], "relaxed_in": "r²SCAN", "starting_structure": "a calculated one, made by putting other elements into a structure from the Materials Project or the Crystallography Open Database and relaxing it with the learned potential PET-OMat", "slab": {"atoms": 60, "thickness_A": 17.8, "surface_cell": {"a": 4.91, "b": 7.93, "gamma": 90.0}}}, "ground_state": {"method": "r²SCAN", "program": "dft", "energy_above_hull_meV_per_atom": 23, "magnetic_order": "none"}, "run_times": {"this_property": ["The learned potential PET-OMat, first guess at the structure, which DFT may not use (10 atoms): 15 s on 4 vCPUs (Intel Xeon).", "The learned potential PET-OMat, screening and relaxations of candidate slabs, 3 runs (at most 128 atoms): from 2.2 min (1 face) to 15 min (13 faces) on 16 vCPUs, summing to 19 min.", "r²SCAN relaxation in a fixed cell (40 atoms, 12 k-points, cell with vacuum, 6 steps): 96 s on 4 vCPUs (Intel Xeon Platinum 8375C).", "r²SCAN relaxation in a fixed cell, 5 runs (cell with vacuum): from 14 s (30 atoms, 12 k-points, 8 steps) to 97 s (80 atoms, 8 k-points, 18 steps) on 16 vCPUs, summing to 4.9 min.", "r²SCAN single point, 6 runs: from 10 s (10 atoms, 135 k-points) to 91 s (40 atoms, 15 k-points, cell with vacuum) on 4 vCPUs, summing to 3.0 min.", "r²SCAN single point, 6 runs (cell with vacuum): from 11 s (60 atoms, 6 k-points) to 43 s (80 atoms, 15 k-points) on 16 vCPUs, summing to 2.1 min.", "r²SCAN single point with band energies, 3 runs (bands at 29 k-points, cell with vacuum): from 42 s (50 atoms, 20 k-points) to 2.1 min (60 atoms, 15 k-points) on 16 vCPUs, summing to 3.9 min.", "r²SCAN single point with band energies, 2 runs (10 atoms, bands at 1 k-point): 5 s (4×4×4 k-mesh) and 6 s (81 k-points) on 4 vCPUs.", "HSE06 single point with band energies (10 atoms, 4×4×4 k-mesh, bands at 1 k-point): 12 s on 16 vCPUs (AMD EPYC).", "HSE06 single point, 3 runs (6 k-points, cell with vacuum): from 23 s (30 atoms) to 58 s (60 atoms) on 16 vCPUs (AMD EPYC), summing to 1.9 min.", "Together these used 8.9 vCPU-hours.", "These runs were for 3 cuts of its faces together."]}}